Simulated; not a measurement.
{"material": "amorphous Hf₀.₇Ga₀.₃O₁.₈₅ on GaN", "family": "amorphous insulators on GaN and silicon carbide", "design": {"channel": "GaN", "host": "Hf", "guest": "Ga", "share": 0.3, "nitrogen": 0}, "what": "one periodic stack of amorphous Hf₀.₇Ga₀.₃O₁.₈₅ and GaN(0001), with two interfaces", "formula": "Ga132Hf28H18N120O83", "method": "Quenched from the melt with the learned potential PET-MAD, and partly relaxed in r²SCAN with the channel's inner planes held. The barriers use this stack's line-up, HSE06 edges for the channel, and dielectric-dependent PBE0 edges for the vibrating glass. The channel is two mirrored halves, whose backs are capped with hydrogen and face each other across a gap.", "check_against_measurements": {"summary": "Barriers for holes were compared with 18 photoemission values from three groups, mostly of simple oxides on GaN. A change of insulator within one group's values was 0.63 eV off, against 1.03 eV for predicting no change, but among the metal oxides alone it was hardly better than predicting no change. Barriers for electrons failed the same check (1.6 eV off, no better than no change), and oxynitrides, the interface's own dipole and the other properties are unchecked.", "properties": {"barrier for holes": {"bar": "missed, with an error in a change of 0.63 eV, where 0.5 was allowed and predicting no change gives 1.03", "least_change_taken_as_resolved": "0.65 eV"}}, "failed": {"barrier for electrons": "an error in a change of 1.63 eV, against a bar of 0.50 and 1.60 for predicting no change"}}, "known_limit": "Against 12 measured cases on GaN and SiC, ten of this method's conduction edges were within about 0.8 eV, as often high as low. MgO's was about 3 eV too low, and that of an oxide of Al and Ti 1.5 eV too high. So a change in the barrier for electrons between insulators was no better than predicting none.", "caveats": ["By our own rule, a cell is partly crystallised if its cations' strongest Bragg peak is over half a perfect crystal's. Glassy ones have 0.15 to 0.4 of it, and some lie between.", "The hybrid's gaps of these glasses can miss those of real films by about 2 eV either way. Silica's is 9.9 eV against a measured 8.9 (Afanas'ev and Stesmans, 2000), and MgO's barriers on GaN are 2.3 eV for holes and 0.1 for electrons, against a measured 1.2 and 2.8 (Supardan and colleagues, 2019)."], "against_photoemission": "This very pair wasn't compared. In the check's HfO₂ on GaN, the barrier for holes is 0.31 eV above the median of 2 series of measurements (whose values span 1.3 eV). This design may miss by another amount.", "quench_ps": 13.8, "partly_crystallised": false, "strongest_bragg_peak_of_the_cations": 0.306, "barriers_ev": {"electrons": 1.713, "holes": 1.1}, "r2scan_gap_at_one_k_point_ev": 2.394, "largest_force_left_ev_angstrom": 0.076, "structure_from_learned_potential": {"lattice_angstrom": [[9.567, 5.524, 0.0], [-9.567, 5.524, 0.0], [0.0, 0.0, 46.784]], "sites_fractional": [["Ga", 0.9996, 0.4987, 0.597], ["Ga", 0.1694, 0.8331, 0.6012], ["Ga", 0.9911, 0.9882, 0.5992], ["Ga", 0.164, 0.3273, 0.5998], ["Ga", 0.3314, 0.6676, 0.5992], ["Ga", 0.333, 0.1643, 0.5987], ["Ga", 0.4958, 0.5013, 0.6004], ["Ga", 0.6626, 0.8303, 0.5999], ["Ga", 0.5053, 0.0013, 0.599], ["Ga", 0.6678, 0.3321, 0.5983], ["Ga", 0.8319, 0.6611, 0.5999], ["Ga", 0.8344, 0.1623, 0.5994], ["N", 0.1664, 0.6681, 0.5853], ["N", 0.3358, 0.999, 0.5865], ["N", 0.1616, 0.1583, 0.5862], ["N", 0.3274, 0.4973, 0.586], ["N", 0.4996, 0.8323, 0.5856], ["N", 0.4995, 0.3346, 0.5865], ["N", 0.6654, 0.6647, 0.5869], ["N", 0.8287, 0.993, 0.5851], ["N", 0.6712, 0.168, 0.5851], ["N", 0.8316, 0.4983, 0.5849], ["N", 0.0002, 0.827, 0.5865], ["N", 0.0002, 0.33, 0.5861], ["Ga", 0.1672, 0.6677, 0.544], ["Ga", 0.3335, 0.9994, 0.5444], ["Ga", 0.1657, 0.1654, 0.5443], ["Ga", 0.3323, 0.4996, 0.5443], ["Ga", 0.5003, 0.8333, 0.5441], ["Ga", 0.5001, 0.334, 0.5444], ["Ga", 0.6666, 0.6666, 0.5447], ["Ga", 0.8325, 0.9989, 0.5439], ["Ga", 0.6676, 0.1669, 0.5438], ["Ga", 0.8329, 0.5001, 0.5437], ["Ga", 0.0004, 0.8323, 0.5445], ["Ga", 0.0001, 0.3324, 0.5441], ["N", 0.0, 0.5, 0.5305], ["N", 0.1667, 0.8333, 0.5305], ["N", 0.0, 0.0, 0.5305], ["N", 0.1667, 0.3333, 0.5305], ["N", 0.3333, 0.6667, 0.5305], ["N", 0.3333, 0.1667, 0.5305], ["N", 0.5, 0.5, 0.5305], ["N", 0.6667, 0.8333, 0.5305], ["N", 0.5, 0.0, 0.5305], ["N", 0.6667, 0.3333, 0.5305], ["N", 0.8333, 0.6667, 0.5305], ["N", 0.8333, 0.1667, 0.5305], ["Ga", 0.0, 0.5, 0.4887], ["Ga", 0.1667, 0.8333, 0.4887], ["Ga", 0.0, 0.0, 0.4887], ["Ga", 0.1667, 0.3333, 0.4887], ["Ga", 0.3333, 0.6667, 0.4887], ["Ga", 0.3333, 0.1667, 0.4887], ["Ga", 0.5, 0.5, 0.4887], ["Ga", 0.6667, 0.8333, 0.4887], ["Ga", 0.5, 0.0, 0.4887], ["Ga", 0.6667, 0.3333, 0.4887], ["Ga", 0.8333, 0.6667, 0.4887], ["Ga", 0.8333, 0.1667, 0.4887], ["N", 0.1667, 0.6667, 0.475], ["N", 0.3333, 1.0, 0.475], ["N", 0.1667, 0.1667, 0.475], ["N", 0.3333, 0.5, 0.475], ["N", 0.5, 0.8333, 0.475], ["N", 0.5, 0.3333, 0.475], ["N", 0.6667, 0.6667, 0.475], ["N", 0.8333, 1.0, 0.475], ["N", 0.6667, 0.1667, 0.475], ["N", 0.8333, 0.5, 0.475], ["N", 0.0, 0.8333, 0.475], ["N", 1.0, 0.3333, 0.475], ["Ga", 0.1667, 0.6667, 0.4332], ["Ga", 0.3333, 1.0, 0.4332], ["Ga", 0.1667, 0.1667, 0.4332], ["Ga", 0.3333, 0.5, 0.4332], ["Ga", 0.5, 0.8333, 0.4332], ["Ga", 0.5, 0.3333, 0.4332], ["Ga", 0.6667, 0.6667, 0.4332], ["Ga", 0.8333, 1.0, 0.4332], ["Ga", 0.6667, 0.1667, 0.4332], ["Ga", 0.8333, 0.5, 0.4332], ["Ga", 0.0, 0.8333, 0.4332], ["Ga", 1.0, 0.3333, 0.4332], ["N", 0.0, 0.5, 0.4195], ["N", 0.1667, 0.8333, 0.4195], ["N", 0.0, 0.0, 0.4195], ["N", 0.1667, 0.3333, 0.4195], ["N", 0.3333, 0.6667, 0.4195], ["N", 0.3333, 0.1667, 0.4195], ["N", 0.5, 0.5, 0.4195], ["N", 0.6667, 0.8333, 0.4195], ["N", 0.5, 0.0, 0.4195], ["N", 0.6667, 0.3333, 0.4195], ["N", 0.8333, 0.6667, 0.4195], ["N", 0.8333, 0.1667, 0.4195], ["Ga", 0.0, 0.5, 0.3777], ["Ga", 0.1667, 0.8333, 0.3777], ["Ga", 0.0, 0.0, 0.3777], ["Ga", 0.1667, 0.3333, 0.3777], ["Ga", 0.3333, 0.6667, 0.3777], ["Ga", 0.3333, 0.1667, 0.3777], ["Ga", 0.5, 0.5, 0.3777], ["Ga", 0.6667, 0.8333, 0.3777], ["Ga", 0.5, 0.0, 0.3777], ["Ga", 0.6667, 0.3333, 0.3777], ["Ga", 0.8333, 0.6667, 0.3777], ["Ga", 0.8333, 0.1667, 0.3777], ["N", 0.1667, 0.6667, 0.364], ["N", 0.3333, 1.0, 0.364], ["N", 0.1667, 0.1667, 0.364], ["N", 0.3333, 0.5, 0.364], ["N", 0.5, 0.8333, 0.364], ["N", 0.5, 0.3333, 0.364], ["N", 0.6667, 0.6667, 0.364], ["N", 0.8333, 1.0, 0.364], ["N", 0.6667, 0.1667, 0.364], ["N", 0.8333, 0.5, 0.364], ["N", 0.0, 0.8333, 0.364], ["N", 1.0, 0.3333, 0.364], ["H", 0.3333, 1.0, 0.3422], ["H", 0.1667, 0.1667, 0.3422], ["H", 0.3333, 0.5, 0.3422], ["H", 0.5, 0.8333, 0.3422], ["H", 0.6667, 0.6667, 0.3422], ["H", 0.6667, 0.1667, 0.3422], ["H", 0.8333, 0.5, 0.3422], ["H", 0.0, 0.8333, 0.3422], ["H", 1.0, 0.3333, 0.3422], ["Ga", 0.0017, 0.5083, 0.9989], ["Ga", 0.1666, 0.8381, 0.0023], ["Ga", 0.9962, 0.9963, 0.9987], ["Ga", 0.1636, 0.3327, 0.9989], ["Ga", 0.3293, 0.6667, 0.0015], ["Ga", 0.3306, 0.1687, 0.0027], ["Ga", 0.4951, 0.4998, 1.0], ["Ga", 0.6637, 0.8372, 0.0005], ["Ga", 0.4979, 0.0075, 0.0022], ["Ga", 0.6675, 0.3372, 0.0011], ["Ga", 0.8318, 0.6687, 0.9996], ["Ga", 0.8303, 0.1659, 0.9974], ["N", 0.1652, 0.6695, 0.015], ["N", 0.3327, 0.0049, 0.0157], ["N", 0.1604, 0.1653, 0.0135], ["N", 0.3286, 0.4986, 0.014], ["N", 0.4964, 0.8367, 0.0137], ["N", 0.4997, 0.3363, 0.0141], ["N", 0.6644, 0.6687, 0.013], ["N", 0.8332, 0.0014, 0.0131], ["N", 0.6694, 0.1718, 0.0143], ["N", 0.8329, 0.5038, 0.0136], ["N", 0.9956, 0.8327, 0.0139], ["N", 0.9971, 0.3357, 0.0113], ["Ga", 0.1661, 0.6665, 0.056], ["Ga", 0.3334, 0.0005, 0.0566], ["Ga", 0.1651, 0.1663, 0.0554], ["Ga", 0.3325, 0.4993, 0.0555], ["Ga", 0.4996, 0.8336, 0.0557], ["Ga", 0.5005, 0.3342, 0.0558], ["Ga", 0.6666, 0.6669, 0.0551], ["Ga", 0.8339, 0.0007, 0.055], ["Ga", 0.6682, 0.1678, 0.0556], ["Ga", 0.8339, 0.5009, 0.0554], ["Ga", 0.999, 0.8333, 0.0555], ["Ga", 0.9994, 0.3336, 0.0542], ["N", 0.0, 0.5, 0.0692], ["N", 0.1667, 0.8333, 0.0692], ["N", 0.0, 0.0, 0.0692], ["N", 0.1667, 0.3333, 0.0692], ["N", 0.3333, 0.6667, 0.0692], ["N", 0.3333, 0.1667, 0.0692], ["N", 0.5, 0.5, 0.0692], ["N", 0.6667, 0.8333, 0.0692], ["N", 0.5, 0.0, 0.0692], ["N", 0.6667, 0.3333, 0.0692], ["N", 0.8333, 0.6667, 0.0692], ["N", 0.8333, 0.1667, 0.0692], ["Ga", 0.0, 0.5, 0.111], ["Ga", 0.1667, 0.8333, 0.111], ["Ga", 0.0, 0.0, 0.111], ["Ga", 0.1667, 0.3333, 0.111], ["Ga", 0.3333, 0.6667, 0.111], ["Ga", 0.3333, 0.1667, 0.111], ["Ga", 0.5, 0.5, 0.111], ["Ga", 0.6667, 0.8333, 0.111], ["Ga", 0.5, 0.0, 0.111], ["Ga", 0.6667, 0.3333, 0.111], ["Ga", 0.8333, 0.6667, 0.111], ["Ga", 0.8333, 0.1667, 0.111], ["N", 0.1667, 0.6667, 0.1247], ["N", 0.3333, 1.0, 0.1247], ["N", 0.1667, 0.1667, 0.1247], ["N", 0.3333, 0.5, 0.1247], ["N", 0.5, 0.8333, 0.1247], ["N", 0.5, 0.3333, 0.1247], ["N", 0.6667, 0.6667, 0.1247], ["N", 0.8333, 1.0, 0.1247], ["N", 0.6667, 0.1667, 0.1247], ["N", 0.8333, 0.5, 0.1247], ["N", 0.0, 0.8333, 0.1247], ["N", 1.0, 0.3333, 0.1247], ["Ga", 0.1667, 0.6667, 0.1665], ["Ga", 0.3333, 1.0, 0.1665], ["Ga", 0.1667, 0.1667, 0.1665], ["Ga", 0.3333, 0.5, 0.1665], ["Ga", 0.5, 0.8333, 0.1665], ["Ga", 0.5, 0.3333, 0.1665], ["Ga", 0.6667, 0.6667, 0.1665], ["Ga", 0.8333, 1.0, 0.1665], ["Ga", 0.6667, 0.1667, 0.1665], ["Ga", 0.8333, 0.5, 0.1665], ["Ga", 0.0, 0.8333, 0.1665], ["Ga", 1.0, 0.3333, 0.1665], ["N", 0.0, 0.5, 0.1802], ["N", 0.1667, 0.8333, 0.1802], ["N", 0.0, 0.0, 0.1802], ["N", 0.1667, 0.3333, 0.1802], ["N", 0.3333, 0.6667, 0.1802], ["N", 0.3333, 0.1667, 0.1802], ["N", 0.5, 0.5, 0.1802], ["N", 0.6667, 0.8333, 0.1802], ["N", 0.5, 0.0, 0.1802], ["N", 0.6667, 0.3333, 0.1802], ["N", 0.8333, 0.6667, 0.1802], ["N", 0.8333, 0.1667, 0.1802], ["Ga", 0.0, 0.5, 0.2221], ["Ga", 0.1667, 0.8333, 0.2221], ["Ga", 0.0, 0.0, 0.2221], ["Ga", 0.1667, 0.3333, 0.2221], ["Ga", 0.3333, 0.6667, 0.2221], ["Ga", 0.3333, 0.1667, 0.2221], ["Ga", 0.5, 0.5, 0.2221], ["Ga", 0.6667, 0.8333, 0.2221], ["Ga", 0.5, 0.0, 0.2221], ["Ga", 0.6667, 0.3333, 0.2221], ["Ga", 0.8333, 0.6667, 0.2221], ["Ga", 0.8333, 0.1667, 0.2221], ["N", 0.1667, 0.6667, 0.2357], ["N", 0.3333, 1.0, 0.2357], ["N", 0.1667, 0.1667, 0.2357], ["N", 0.3333, 0.5, 0.2357], ["N", 0.5, 0.8333, 0.2357], ["N", 0.5, 0.3333, 0.2357], ["N", 0.6667, 0.6667, 0.2357], ["N", 0.8333, 1.0, 0.2357], ["N", 0.6667, 0.1667, 0.2357], ["N", 0.8333, 0.5, 0.2357], ["N", 0.0, 0.8333, 0.2357], ["N", 1.0, 0.3333, 0.2357], ["H", 0.3333, 1.0, 0.2575], ["H", 0.1667, 0.1667, 0.2575], ["H", 0.3333, 0.5, 0.2575], ["H", 0.5, 0.8333, 0.2575], ["H", 0.6667, 0.6667, 0.2575], ["H", 0.6667, 0.1667, 0.2575], ["H", 0.8333, 0.5, 0.2575], ["H", 0.0, 0.8333, 0.2575], ["H", 1.0, 0.3333, 0.2575], ["O", 0.6428, 0.8193, 0.6408], ["O", 0.8152, 0.9523, 0.7451], ["O", 0.7375, 0.7685, 0.85], ["O", 0.6136, 0.6528, 0.6857], ["O", 0.8001, 0.1268, 0.9593], ["O", 0.1904, 0.3519, 0.8411], ["Ga", 0.1538, 0.6538, 0.6574], ["O", 0.908, 0.9, 0.7922], ["O", 0.4579, 0.7603, 0.8574], ["O", 0.2677, 0.3305, 0.9092], ["Ga", 0.1495, 0.1704, 0.83], ["O", 0.397, 0.8761, 0.9199], ["Hf", 0.023, 0.5882, 0.8799], ["O", 0.5955, 0.3811, 0.8521], ["O", 0.8732, 0.3604, 0.8609], ["Hf", 0.8091, 0.104, 0.7185], ["Ga", 0.2672, 0.0053, 0.6646], ["O", 0.329, 0.6969, 0.6378], ["Ga", 0.8347, 0.5051, 0.9434], ["Hf", 0.9872, 0.0921, 0.7748], ["Hf", 0.1788, 0.1533, 0.9365], ["O", 0.9248, 0.2193, 0.7533], ["O", 0.4908, 0.2928, 0.7884], ["O", 0.3487, 0.3761, 0.6912], ["O", 0.6343, 0.1289, 0.7319], ["O", 0.3298, 0.4017, 0.746], ["O", 0.4464, 0.1085, 0.6837], ["O", 0.1158, 0.1091, 0.7412], ["O", 0.5643, 0.6631, 0.7577], ["Hf", 0.5225, 0.5168, 0.7213], ["O", 0.0106, 0.9873, 0.9588], ["O", 0.0021, 0.5509, 0.9606], ["O", 0.3439, 0.172, 0.6387], ["O", 0.1407, 0.5473, 0.8513], ["O", 0.9722, 0.429, 0.7984], ["O", 0.4625, 0.5322, 0.8681], ["Hf", 0.2934, 0.5044, 0.933], ["O", 0.1895, 0.1639, 0.792], ["Ga", 0.9407, 0.8306, 0.9296], ["Hf", 0.427, 0.9657, 0.7183], ["O", 0.5121, 0.0471, 0.9633], ["O", 0.9292, 0.7956, 0.6949], ["O", 0.2949, 0.645, 0.9624], ["Ga", 0.6741, 0.9909, 0.659], ["O", 0.95, 0.9456, 0.6382], ["Hf", 0.0042, 0.1234, 0.6625], ["O", 0.2513, 0.8582, 0.8704], ["O", 0.4847, 0.5145, 0.961], ["O", 0.5191, 0.3326, 0.7319], ["Hf", 0.0053, 0.3556, 0.8323], ["Hf", 0.5863, 0.4538, 0.8129], ["O", 0.6342, 0.1603, 0.9148], ["Ga", 0.9786, 0.4052, 0.7612], ["Hf", 0.4151, 0.3433, 0.8804], ["Hf", 0.1149, 0.9497, 0.7198], ["O", 0.0053, 0.6032, 0.6838], ["O", 0.0507, 0.997, 0.9068], ["Ga", 0.6296, 0.6712, 0.9438], ["O", 0.1429, 0.0619, 0.6816], ["Ga", 0.6013, 0.1888, 0.6614], ["O", 0.1531, 0.5066, 0.7436], ["O", 0.9997, 0.5163, 0.6357], ["Hf", 0.4538, 0.9187, 0.878], ["Hf", 0.4431, 0.6758, 0.6716], ["O", 0.1735, 0.5691, 0.911], ["Hf", 0.893, 0.7859, 0.8295], ["Hf", 0.7769, 0.7572, 0.7619], ["Hf", 0.3652, 0.643, 0.7594], ["Hf", 0.6833, 0.2947, 0.8791], ["Hf", 0.6097, 0.7381, 0.8821], ["O", 0.7377, 0.4343, 0.6922], ["O", 0.2889, 0.1767, 0.8562], ["O", 0.311, 0.6341, 0.7992], ["O", 0.1865, 0.8408, 0.6413], ["O", 0.4814, 0.6403, 0.9172], ["O", 0.7284, 0.6032, 0.7329], ["O", 0.5537, 0.0336, 0.6371], ["O", 0.955, 0.6764, 0.8526], ["O", 0.2197, 0.5456, 0.6787], ["O", 0.8167, 0.9752, 0.6846], ["Ga", 0.6717, 0.3127, 0.7247], ["O", 0.6448, 0.8329, 0.9608], ["O", 0.1606, 0.2842, 0.6395], ["O", 0.0504, 0.7492, 0.9125], ["O", 0.6373, 0.924, 0.8971], ["O", 0.6713, 0.3573, 0.9608], ["O", 0.3156, 0.0476, 0.7406], ["O", 0.3988, 0.8246, 0.7471], ["O", 0.5102, 0.8708, 0.6867], ["O", 0.6921, 0.3416, 0.6381], ["O", 0.9729, 0.1689, 0.8144], ["O", 0.8522, 0.4355, 0.7413], ["Hf", 0.3389, 0.2265, 0.7595], ["O", 0.5621, 0.3509, 0.9068], ["Hf", 0.2076, 0.7414, 0.9374], ["O", 0.4576, 0.5022, 0.6388], ["Hf", 0.5019, 0.1988, 0.9382], ["O", 0.727, 0.1548, 0.6823], ["O", 0.3215, 0.1179, 0.9101], ["O", 0.0543, 0.9755, 0.8437], ["O", 0.7604, 0.632, 0.798], ["O", 0.5535, 0.1075, 0.8619], ["Hf", 0.7978, 0.7837, 0.6655], ["Ga", 0.3416, 0.3283, 0.6538], ["Ga", 0.8447, 0.4969, 0.6575], ["O", 0.7585, 0.7516, 0.9131], ["O", 0.232, 0.878, 0.6985], ["O", 0.1739, 0.3209, 0.9589], ["O", 0.0102, 0.2391, 0.6986], ["O", 0.4495, 0.5069, 0.8128], ["O", 0.187, 0.8621, 0.9642], ["Hf", 0.3357, 0.5681, 0.8367], ["O", 0.3371, 0.1825, 0.9629], ["O", 0.8162, 0.6406, 0.6402], ["Hf", 0.2004, 0.4152, 0.71], ["O", 0.8169, 0.6647, 0.9581], ["Hf", 0.6345, 0.996, 0.938], ["Hf", 0.9057, 0.6169, 0.7178], ["Hf", 0.1806, 0.9874, 0.8774], ["O", 0.8463, 0.471, 0.9054], ["O", 0.8538, 0.1309, 0.6374], ["O", 0.9856, 0.7824, 0.7464], ["O", 0.3988, 0.6102, 0.7144]]}, "structure_after_r2scan": {"lattice_angstrom": [[9.567, 5.524, 0.0], [-9.567, 5.524, 0.0], [0.0, 0.0, 46.784]], "sites_fractional": [["Ga", 0.0015, 0.4992, 0.5972], ["Ga", 0.1712, 0.8336, 0.6013], ["Ga", 0.9929, 0.9889, 0.5993], ["Ga", 0.1659, 0.3279, 0.5999], ["Ga", 0.3332, 0.668, 0.5993], ["Ga", 0.3345, 0.1645, 0.5987], ["Ga", 0.4979, 0.5018, 0.6005], ["Ga", 0.6646, 0.8309, 0.6001], ["Ga", 0.5071, 0.0017, 0.5993], ["Ga", 0.6697, 0.3326, 0.5986], ["Ga", 0.8339, 0.6616, 0.6001], ["Ga", 0.8363, 0.1625, 0.5996], ["N", 0.1683, 0.6686, 0.5854], ["N", 0.3376, 0.9994, 0.5865], ["N", 0.1632, 0.1589, 0.5862], ["N", 0.3294, 0.4979, 0.5861], ["N", 0.5014, 0.8328, 0.5857], ["N", 0.5014, 0.335, 0.5866], ["N", 0.6675, 0.6653, 0.587], ["N", 0.8304, 0.9934, 0.5851], ["N", 0.6729, 0.1686, 0.5852], ["N", 0.8334, 0.4987, 0.585], ["N", 0.0018, 0.8275, 0.5866], ["N", 0.002, 0.3306, 0.5861], ["Ga", 0.1675, 0.6679, 0.5441], ["Ga", 0.3338, 0.9994, 0.5445], ["Ga", 0.1658, 0.1655, 0.5444], ["Ga", 0.3325, 0.4997, 0.5444], ["Ga", 0.5005, 0.8335, 0.5442], ["Ga", 0.5004, 0.3341, 0.5445], ["Ga", 0.6669, 0.6668, 0.5448], ["Ga", 0.8326, 0.9989, 0.544], ["Ga", 0.6678, 0.167, 0.544], ["Ga", 0.8331, 0.5002, 0.5438], ["Ga", 0.0005, 0.8324, 0.5447], ["Ga", 0.0003, 0.3325, 0.5443], ["N", 0.0, 0.5, 0.5305], ["N", 0.1667, 0.8333, 0.5305], ["N", 0.0, 0.0, 0.5305], ["N", 0.1667, 0.3333, 0.5305], ["N", 0.3333, 0.6667, 0.5305], ["N", 0.3333, 0.1667, 0.5305], ["N", 0.5, 0.5, 0.5305], ["N", 0.6667, 0.8333, 0.5305], ["N", 0.5, 0.0, 0.5305], ["N", 0.6667, 0.3333, 0.5305], ["N", 0.8333, 0.6667, 0.5305], ["N", 0.8333, 0.1667, 0.5305], ["Ga", 0.0, 0.5, 0.4887], ["Ga", 0.1667, 0.8333, 0.4887], ["Ga", 0.0, 0.0, 0.4887], ["Ga", 0.1667, 0.3333, 0.4887], ["Ga", 0.3333, 0.6667, 0.4887], ["Ga", 0.3333, 0.1667, 0.4887], ["Ga", 0.5, 0.5, 0.4887], ["Ga", 0.6667, 0.8333, 0.4887], ["Ga", 0.5, 0.0, 0.4887], ["Ga", 0.6667, 0.3333, 0.4887], ["Ga", 0.8333, 0.6667, 0.4887], ["Ga", 0.8333, 0.1667, 0.4887], ["N", 0.1667, 0.6667, 0.475], ["N", 0.3333, 1.0, 0.475], ["N", 0.1667, 0.1667, 0.475], ["N", 0.3333, 0.5, 0.475], ["N", 0.5, 0.8333, 0.475], ["N", 0.5, 0.3333, 0.475], ["N", 0.6667, 0.6667, 0.475], ["N", 0.8333, 1.0, 0.475], ["N", 0.6667, 0.1667, 0.475], ["N", 0.8333, 0.5, 0.475], ["N", 0.0, 0.8333, 0.475], ["N", 1.0, 0.3333, 0.475], ["Ga", 0.1667, 0.6667, 0.4332], ["Ga", 0.3333, 1.0, 0.4332], ["Ga", 0.1667, 0.1667, 0.4332], ["Ga", 0.3333, 0.5, 0.4332], ["Ga", 0.5, 0.8333, 0.4332], ["Ga", 0.5, 0.3333, 0.4332], ["Ga", 0.6667, 0.6667, 0.4332], ["Ga", 0.8333, 1.0, 0.4332], ["Ga", 0.6667, 0.1667, 0.4332], ["Ga", 0.8333, 0.5, 0.4332], ["Ga", 0.0, 0.8333, 0.4332], ["Ga", 1.0, 0.3333, 0.4332], ["N", 0.0, 0.5, 0.4195], ["N", 0.1667, 0.8333, 0.4195], ["N", 0.0, 0.0, 0.4195], ["N", 0.1667, 0.3333, 0.4195], ["N", 0.3333, 0.6667, 0.4195], ["N", 0.3333, 0.1667, 0.4195], ["N", 0.5, 0.5, 0.4195], ["N", 0.6667, 0.8333, 0.4195], ["N", 0.5, 0.0, 0.4195], ["N", 0.6667, 0.3333, 0.4195], ["N", 0.8333, 0.6667, 0.4195], ["N", 0.8333, 0.1667, 0.4195], ["Ga", 0.0, 0.5, 0.3777], ["Ga", 0.1667, 0.8333, 0.3777], ["Ga", 0.0, 0.0, 0.3777], ["Ga", 0.1667, 0.3333, 0.3777], ["Ga", 0.3333, 0.6667, 0.3777], ["Ga", 0.3333, 0.1667, 0.3777], ["Ga", 0.5, 0.5, 0.3777], ["Ga", 0.6667, 0.8333, 0.3777], ["Ga", 0.5, 0.0, 0.3777], ["Ga", 0.6667, 0.3333, 0.3777], ["Ga", 0.8333, 0.6667, 0.3777], ["Ga", 0.8333, 0.1667, 0.3777], ["N", 0.1667, 0.6667, 0.364], ["N", 0.3333, 1.0, 0.364], ["N", 0.1667, 0.1667, 0.364], ["N", 0.3333, 0.5, 0.364], ["N", 0.5, 0.8333, 0.364], ["N", 0.5, 0.3333, 0.364], ["N", 0.6667, 0.6667, 0.364], ["N", 0.8333, 1.0, 0.364], ["N", 0.6667, 0.1667, 0.364], ["N", 0.8333, 0.5, 0.364], ["N", 0.0, 0.8333, 0.364], ["N", 1.0, 0.3333, 0.364], ["H", 0.3333, 1.0, 0.3422], ["H", 0.1667, 0.1667, 0.3422], ["H", 0.3333, 0.5, 0.3422], ["H", 0.5, 0.8333, 0.3422], ["H", 0.6667, 0.6667, 0.3422], ["H", 0.6667, 0.1667, 0.3422], ["H", 0.8333, 0.5, 0.3422], ["H", 0.0, 0.8333, 0.3422], ["H", 1.0, 0.3333, 0.3422], ["Ga", 0.0026, 0.5076, 0.9989], ["Ga", 0.1681, 0.837, 0.0019], ["Ga", 0.9985, 0.9966, 0.9988], ["Ga", 0.1652, 0.3328, 0.9988], ["Ga", 0.3303, 0.6668, 0.0012], ["Ga", 0.3322, 0.1689, 0.0026], ["Ga", 0.4965, 0.5003, 0.0], ["Ga", 0.6655, 0.8371, 0.0007], ["Ga", 0.4991, 0.0071, 0.0019], ["Ga", 0.6679, 0.3365, 0.001], ["Ga", 0.833, 0.6683, 0.9998], ["Ga", 0.8315, 0.1663, 0.9975], ["N", 0.1665, 0.669, 0.0149], ["N", 0.3338, 0.0047, 0.0155], ["N", 0.1624, 0.1658, 0.0135], ["N", 0.33, 0.4991, 0.0139], ["N", 0.4979, 0.8366, 0.0135], ["N", 0.5009, 0.3366, 0.0141], ["N", 0.6659, 0.6688, 0.0132], ["N", 0.835, 0.0017, 0.0131], ["N", 0.6702, 0.1715, 0.0142], ["N", 0.8335, 0.5031, 0.0137], ["N", 0.9977, 0.8326, 0.0138], ["N", 0.9987, 0.3356, 0.0115], ["Ga", 0.1663, 0.6665, 0.0558], ["Ga", 0.3335, 0.0005, 0.0564], ["Ga", 0.1653, 0.1664, 0.0553], ["Ga", 0.3325, 0.4994, 0.0554], ["Ga", 0.4996, 0.8336, 0.0555], ["Ga", 0.5006, 0.3342, 0.0557], ["Ga", 0.6668, 0.6669, 0.0552], ["Ga", 0.8342, 0.0008, 0.0549], ["Ga", 0.6681, 0.1678, 0.0555], ["Ga", 0.8338, 0.5007, 0.0553], ["Ga", 0.9993, 0.8333, 0.0554], ["Ga", 0.9996, 0.3336, 0.0542], ["N", 0.0, 0.5, 0.0692], ["N", 0.1667, 0.8333, 0.0692], ["N", 0.0, 0.0, 0.0692], ["N", 0.1667, 0.3333, 0.0692], ["N", 0.3333, 0.6667, 0.0692], ["N", 0.3333, 0.1667, 0.0692], ["N", 0.5, 0.5, 0.0692], ["N", 0.6667, 0.8333, 0.0692], ["N", 0.5, 0.0, 0.0692], ["N", 0.6667, 0.3333, 0.0692], ["N", 0.8333, 0.6667, 0.0692], ["N", 0.8333, 0.1667, 0.0692], ["Ga", 0.0, 0.5, 0.111], ["Ga", 0.1667, 0.8333, 0.111], ["Ga", 0.0, 0.0, 0.111], ["Ga", 0.1667, 0.3333, 0.111], ["Ga", 0.3333, 0.6667, 0.111], ["Ga", 0.3333, 0.1667, 0.111], ["Ga", 0.5, 0.5, 0.111], ["Ga", 0.6667, 0.8333, 0.111], ["Ga", 0.5, 0.0, 0.111], ["Ga", 0.6667, 0.3333, 0.111], ["Ga", 0.8333, 0.6667, 0.111], ["Ga", 0.8333, 0.1667, 0.111], ["N", 0.1667, 0.6667, 0.1247], ["N", 0.3333, 1.0, 0.1247], ["N", 0.1667, 0.1667, 0.1247], ["N", 0.3333, 0.5, 0.1247], ["N", 0.5, 0.8333, 0.1247], ["N", 0.5, 0.3333, 0.1247], ["N", 0.6667, 0.6667, 0.1247], ["N", 0.8333, 1.0, 0.1247], ["N", 0.6667, 0.1667, 0.1247], ["N", 0.8333, 0.5, 0.1247], ["N", 0.0, 0.8333, 0.1247], ["N", 1.0, 0.3333, 0.1247], ["Ga", 0.1667, 0.6667, 0.1665], ["Ga", 0.3333, 1.0, 0.1665], ["Ga", 0.1667, 0.1667, 0.1665], ["Ga", 0.3333, 0.5, 0.1665], ["Ga", 0.5, 0.8333, 0.1665], ["Ga", 0.5, 0.3333, 0.1665], ["Ga", 0.6667, 0.6667, 0.1665], ["Ga", 0.8333, 1.0, 0.1665], ["Ga", 0.6667, 0.1667, 0.1665], ["Ga", 0.8333, 0.5, 0.1665], ["Ga", 0.0, 0.8333, 0.1665], ["Ga", 1.0, 0.3333, 0.1665], ["N", 0.0, 0.5, 0.1802], ["N", 0.1667, 0.8333, 0.1802], ["N", 0.0, 0.0, 0.1802], ["N", 0.1667, 0.3333, 0.1802], ["N", 0.3333, 0.6667, 0.1802], ["N", 0.3333, 0.1667, 0.1802], ["N", 0.5, 0.5, 0.1802], ["N", 0.6667, 0.8333, 0.1802], ["N", 0.5, 0.0, 0.1802], ["N", 0.6667, 0.3333, 0.1802], ["N", 0.8333, 0.6667, 0.1802], ["N", 0.8333, 0.1667, 0.1802], ["Ga", 0.0, 0.5, 0.2221], ["Ga", 0.1667, 0.8333, 0.2221], ["Ga", 0.0, 0.0, 0.2221], ["Ga", 0.1667, 0.3333, 0.2221], ["Ga", 0.3333, 0.6667, 0.2221], ["Ga", 0.3333, 0.1667, 0.2221], ["Ga", 0.5, 0.5, 0.2221], ["Ga", 0.6667, 0.8333, 0.2221], ["Ga", 0.5, 0.0, 0.2221], ["Ga", 0.6667, 0.3333, 0.2221], ["Ga", 0.8333, 0.6667, 0.2221], ["Ga", 0.8333, 0.1667, 0.2221], ["N", 0.1667, 0.6667, 0.2357], ["N", 0.3333, 1.0, 0.2357], ["N", 0.1667, 0.1667, 0.2357], ["N", 0.3333, 0.5, 0.2357], ["N", 0.5, 0.8333, 0.2357], ["N", 0.5, 0.3333, 0.2357], ["N", 0.6667, 0.6667, 0.2357], ["N", 0.8333, 1.0, 0.2357], ["N", 0.6667, 0.1667, 0.2357], ["N", 0.8333, 0.5, 0.2357], ["N", 0.0, 0.8333, 0.2357], ["N", 1.0, 0.3333, 0.2357], ["H", 0.3333, 1.0, 0.2575], ["H", 0.1667, 0.1667, 0.2575], ["H", 0.3333, 0.5, 0.2575], ["H", 0.5, 0.8333, 0.2575], ["H", 0.6667, 0.6667, 0.2575], ["H", 0.6667, 0.1667, 0.2575], ["H", 0.8333, 0.5, 0.2575], ["H", 0.0, 0.8333, 0.2575], ["H", 1.0, 0.3333, 0.2575], ["O", 0.6482, 0.8207, 0.6408], ["O", 0.8232, 0.9557, 0.7451], ["O", 0.7494, 0.7655, 0.8509], ["O", 0.6201, 0.6539, 0.6856], ["O", 0.8035, 0.1308, 0.9592], ["O", 0.2018, 0.3586, 0.8412], ["Ga", 0.1585, 0.6539, 0.6578], ["O", 0.9147, 0.9041, 0.7925], ["O", 0.4753, 0.7713, 0.8573], ["O", 0.2757, 0.3334, 0.9093], ["Ga", 0.1582, 0.1752, 0.8302], ["O", 0.4119, 0.8795, 0.9191], ["Hf", 0.029, 0.5849, 0.8802], ["O", 0.6033, 0.3859, 0.8521], ["O", 0.8887, 0.3756, 0.8617], ["Hf", 0.8166, 0.1064, 0.7188], ["Ga", 0.2719, 0.0062, 0.6647], ["O", 0.3326, 0.6955, 0.638], ["Ga", 0.8351, 0.5027, 0.9441], ["Hf", 0.9951, 0.0962, 0.7753], ["Hf", 0.1832, 0.1545, 0.9361], ["O", 0.9317, 0.2225, 0.7537], ["O", 0.499, 0.2955, 0.7884], ["O", 0.3545, 0.3769, 0.6912], ["O", 0.6419, 0.1329, 0.732], ["O", 0.3382, 0.4051, 0.746], ["O", 0.4509, 0.1114, 0.6836], ["O", 0.1231, 0.1128, 0.7414], ["O", 0.573, 0.6666, 0.7577], ["Hf", 0.5322, 0.5204, 0.7213], ["O", 0.0176, 0.9871, 0.9591], ["O", 0.0016, 0.5463, 0.9607], ["O", 0.3467, 0.1724, 0.6386], ["O", 0.1529, 0.5537, 0.8512], ["O", 0.984, 0.4355, 0.7987], ["O", 0.47, 0.5384, 0.8687], ["Hf", 0.3012, 0.5057, 0.933], ["O", 0.1981, 0.1686, 0.7922], ["Ga", 0.949, 0.8334, 0.9291], ["Hf", 0.4337, 0.9694, 0.7184], ["O", 0.5149, 0.0447, 0.9631], ["O", 0.9352, 0.7987, 0.6952], ["O", 0.3004, 0.6473, 0.962], ["Ga", 0.6783, 0.9914, 0.6594], ["O", 0.9551, 0.9476, 0.6383], ["Hf", 0.0095, 0.1262, 0.6626], ["O", 0.2848, 0.8863, 0.8689], ["O", 0.4883, 0.5164, 0.9611], ["O", 0.5274, 0.336, 0.732], ["Hf", 0.0166, 0.3619, 0.8326], ["Hf", 0.5968, 0.4567, 0.8126], ["O", 0.6301, 0.153, 0.9131], ["Ga", 0.9871, 0.4083, 0.7615], ["Hf", 0.4217, 0.3484, 0.8797], ["Hf", 0.1226, 0.9542, 0.72], ["O", 0.0108, 0.6066, 0.6839], ["O", 0.053, 0.9994, 0.9065], ["Ga", 0.6368, 0.6721, 0.9439], ["O", 0.1481, 0.0647, 0.6815], ["Ga", 0.6066, 0.1898, 0.6616], ["O", 0.1614, 0.5085, 0.744], ["O", 0.0039, 0.5172, 0.6358], ["Hf", 0.4817, 0.9374, 0.8771], ["Hf", 0.4486, 0.6765, 0.6718], ["O", 0.179, 0.571, 0.9108], ["Hf", 0.9046, 0.7887, 0.8293], ["Hf", 0.7848, 0.7609, 0.7621], ["Hf", 0.374, 0.6462, 0.7592], ["Hf", 0.6928, 0.3018, 0.8789], ["Hf", 0.6202, 0.7418, 0.8822], ["O", 0.7452, 0.4386, 0.6926], ["O", 0.2944, 0.1792, 0.8567], ["O", 0.3265, 0.6414, 0.7993], ["O", 0.1915, 0.8421, 0.6413], ["O", 0.4894, 0.644, 0.9174], ["O", 0.7376, 0.6072, 0.7331], ["O", 0.558, 0.0345, 0.6372], ["O", 0.978, 0.6912, 0.8533], ["O", 0.2252, 0.5481, 0.6794], ["O", 0.8226, 0.977, 0.6847], ["Ga", 0.6804, 0.3168, 0.725], ["O", 0.6506, 0.8342, 0.9609], ["O", 0.165, 0.2863, 0.6395], ["O", 0.0658, 0.7586, 0.9112], ["O", 0.6554, 0.9299, 0.8974], ["O", 0.6707, 0.3534, 0.9606], ["O", 0.3227, 0.0506, 0.7407], ["O", 0.4052, 0.8268, 0.7465], ["O", 0.5167, 0.8721, 0.6868], ["O", 0.6966, 0.3431, 0.6383], ["O", 0.9836, 0.1755, 0.8147], ["O", 0.8607, 0.439, 0.7417], ["Hf", 0.3468, 0.2297, 0.7596], ["O", 0.5625, 0.3472, 0.9064], ["Hf", 0.223, 0.7488, 0.9359], ["O", 0.4616, 0.5032, 0.6389], ["Hf", 0.5018, 0.194, 0.9376], ["O", 0.7321, 0.1558, 0.6822], ["O", 0.3211, 0.1139, 0.9105], ["O", 0.0618, 0.9797, 0.8434], ["O", 0.7713, 0.6356, 0.798], ["O", 0.5903, 0.1215, 0.8585], ["Hf", 0.8045, 0.786, 0.6657], ["Ga", 0.3459, 0.3292, 0.654], ["Ga", 0.8498, 0.4986, 0.6579], ["O", 0.7664, 0.7511, 0.9133], ["O", 0.2382, 0.8802, 0.6986], ["O", 0.1799, 0.3224, 0.9591], ["O", 0.016, 0.2409, 0.6987], ["O", 0.461, 0.5097, 0.8139], ["O", 0.1935, 0.8578, 0.964], ["Hf", 0.348, 0.5769, 0.837], ["O", 0.3403, 0.1817, 0.9629], ["O", 0.8211, 0.6425, 0.6404], ["Hf", 0.2074, 0.4157, 0.7105], ["O", 0.8193, 0.6632, 0.9586], ["Hf", 0.6405, 0.9953, 0.9379], ["Hf", 0.9151, 0.6217, 0.7184], ["Hf", 0.1849, 0.9858, 0.8772], ["O", 0.8494, 0.4745, 0.906], ["O", 0.8588, 0.1323, 0.6374], ["O", 0.996, 0.7869, 0.7466], ["O", 0.4058, 0.6111, 0.7144]]}, "definitions": "The barrier for holes is the channel's valence edge less the insulator's, and that for electrons is the insulator's conduction edge less the channel's. By our own rule, the glass's valence edge passes over one filled level for every 20 anions, which in oxides usually puts it 0.2 to 0.7 eV under the highest, and with nitrogen can put it further. Its conduction edge passes over up to as many empty levels that are spread over fewer than ten atoms.", "run_times": ["r²SCAN and HSE06 on the channel's crystal (4 atoms): 11 s on 16 vCPUs (Intel Xeon).", "melt, quench and vibrations of the glass with PET-MAD, 6 runs (114 atoms): 1,248 to 3,515 s each on 4 vCPUs (AMD EPYC, Intel Xeon).", "r²SCAN relaxation of the glass in the DFT code, 6 runs (114 atoms): 141 to 385 s each on 16 vCPUs (AMD EPYC).", "levels of the glass in the DFT code, once with HSE06 and twice with dielectric-dependent PBE0, 6 runs (114 atoms): 635 to 1,113 s each on 16 vCPUs (AMD EPYC, Intel Xeon).", "melt and quench of the insulator on the channel with PET-MAD, 10 runs (291 atoms): 1,010 to 2,972 s each on 16 vCPUs (AMD EPYC, Intel Xeon).", "r²SCAN relaxation of the stack in the DFT code, 10 runs (381 atoms): 409 to 801 s each on 16 vCPUs (AMD EPYC, Intel Xeon)."]}